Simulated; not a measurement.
{"formula": "BaLu2O4", "space_group": "Pnma", "property": "point defect", "of": {"defect": "Lu on Ba's site"}, "method": {"name": "r²SCAN supercell at one k-point, searched from several starting structures in PBEsol, corrected for its size, and set against HSE06's band edges, with the energies of the states that are stable or nearly so from a larger supercell of 168 atoms", "program": "VASP 6.6.1, with our DFT code for the band edges and the permittivity, and pydefect 0.10.1 for the correction", "known_error": "This sort of defect wasn't checked systematically, but donors' levels deeper than 0.1 eV were 0.4 eV from measured ones on average, and anion vacancies' 0.6 eV; formation energies were 0.5 eV off for Schottky and Frenkel pairs, nearly all in halides, and a like calculation of neutral oxygen vacancies was 0.8 eV off; those tests had no larger supercell."}, "notes": ["Charges from +1 to −1 were calculated, in a supercell of 84 atoms whose images lie 10.1 Å apart. There, at one mean-value k-point, away from Γ, VASP relaxed 20 defect structures with PBEsol, and then, with r²SCAN, the best at each charge that the defect held. A relaxation stops, often at its first step in the second functional, once it is predicted to gain under 4 meV more in the first or 8 meV in the second, and that gain is counted. One that runs out of steps may have up to 50 meV left. The size correction (after Kumagai and Oba) uses a static permittivity of 16.3 to 18.8 by axis.", "The remaining notes are on the crystal's structure and ground state.", "The gap in r²SCAN is typically 20 to 30% too narrow, by our tests."], "caution": "Some of these results are doubtful; see the notes after them.", "values": {"host_band_gap_eV": 4.69, "stable_charges": [1, 0], "further_charges_may_be_stable": true, "transition_levels": [{"charges": "+1/0", "above_valence_band_eV": null, "below_conduction_band_eV": null}], "formation_energy_with_fermi_level_at_valence_band_top_eV": {"+1": -2.44, "0": null}, "formation_energy_with_fermi_level_in_mid_gap_eV": -0.09, "growth_for_these_energies": {"favours_the_defect": "most", "chemical_potentials_from_elements_at_0_K_eV": {"Lu": -1.05, "Ba": 0.0}, "in_equilibrium_with": ["elemental Ba", "solid Lu₂O₃ from the Materials Project"]}, "opposite_growth": {"chemical_potentials_from_elements_at_0_K_eV": {"Lu": -8.01, "Ba": -4.62}, "in_equilibrium_with": ["O₂ gas at 1000 K and 1 bar", "solid Ba₃Lu₄O₉ from the Materials Project"], "adds_to_formation_energy_eV": 2.34}, "unpaired_electrons": {"+1": 0, "0": 1}}, "structure": {"cell": {"a": 10.299, "b": 3.379, "c": 11.93}, "sites": [["Ba", "4c", 0.2463, 0.25, 0.1499], ["Lu", "4c", 0.0724, 0.25, 0.3897], ["Lu", "4c", 0.0782, 0.25, 0.8921], ["O", "4c", 0.07, 0.25, 0.5738], ["O", "4c", 0.2908, 0.25, 0.8461], ["O", "4c", 0.3866, 0.25, 0.5179], ["O", "4c", 0.4804, 0.25, 0.2825]], "relaxed_in": "r²SCAN", "starting_structure": "a calculated one from the Materials Project"}, "ground_state": {"method": "r²SCAN", "program": "our DFT code", "energy_above_hull_meV_per_atom": 0, "magnetic_order": "none"}, "notes_on_the_results": {"notes": ["Aligned by the mean electrostatic potential, HSE06's valence-band top lies 0.92 eV below r²SCAN's, and its conduction-band bottom 0.28 eV above r²SCAN's, whose gap is 3.50 eV with the supercell's settings. Unless it is said below, a deep level stays put while those edges move, so its depth changes by that edge's shift.", "With r²SCAN, VASP also relaxed the states that are stable or nearly so in a larger supercell, of 168 atoms whose images lie 14.5 Å apart, and corrected them likewise. That changed their energies by −0.01 eV at +1 and −0.04 eV at 0 with the electron trapped. The results include those changes, while the structures, the relaxation that follows a capture and any other state's energy are the first cell's. Counting from the valence-band top, the first cell alone gave (+1/0) at 4.44 eV. Not all of that is settled.", "It isn't known whether the defect can turn negative.", "At a charge of +1, it has 5 O at 2.22 to 2.25 Å, where Ba had 8 O at 2.68 to 2.91 Å (of which 4 O are now 3.38 to 3.78 Å away), and lies 1.0 Å off the site. At a charge of 0 the defect has the localised electron. 52% of its orbital is on one Lu, with 6% on another Lu nearby. The first Lu's 5 bonds to O, of 2.22 to 2.25 Å, lengthen by between 0.01 and 0.66 Å. The Lu moves 0.32 Å relative to those neighbours.", "The following capture's numbers are only for information, and aren't settled, since the energy of one of its two charges isn't. At a charge of 0 the defect can capture a hole from the valence-band top, which frees 4.40 eV. The atoms then move, by 4.5 amu^½ Å in mass-weighted distance, and give 1.17 eV to phonons, so the emission peaks at 3.23 eV. Of that relaxation, 0.36 eV is the correction for the cell's size, mostly for the ions' polarisation beyond it. The motion and its forces are only those within the cell. By the forces that set off that motion, the phonons' mean energy is 41 meV, and so the Huang–Rhys factor is 28. That makes the band 0.51 eV wide at half its height in the cold, and 0.63 eV at 300 K. The two states' parabolas cross 2.2 eV up, which is the classical barrier to capture without light. Any error in HSE06's gap passes into these energies.", "At a charge of −1 the extra electrons spread widely from each of the search's usual starting structures that settled in PBEsol, whose conduction band lies too low. So four distorted starting structures were relaxed again at a k-point where that band lies 1.00 eV higher. None gave a settled structure with those electrons localised in the gap. A DX centre isn't ruled out.", "At a charge of 0 the electron is loosely trapped. In our tests such ones came out up to 1.1 eV deeper than in HSE06, so that charge's energy and levels aren't settled.", "These numbers aren't settled, and are only for information. With the Fermi level at the valence-band top, the formation energy came out at 1.97 eV at a charge of 0. A localised carrier's energy is from an orbital of the distorted cell without it, and moves with its band edge from r²SCAN to HSE06. Counted from the valence-band top, the runs put the level (+1/0) at 4.40 eV.", "O₂ is taken as no richer than at 1000 K and 1 bar, and all else is at 0 K. With the Fermi level less than 2.44 eV above the valence-band top its energy is below zero, so it would form until it had pushed the Fermi level back.", "Only the nearest neighbours are listed, so longer bonds may be left out. HSE06 often makes so wide a gap too narrow, by a few tenths of an eV or, in the widest, by over 2 eV, so levels may lie further from one edge or both than is given, and one just inside the true gap may be missed. The edges' error also passes into the formation energies of charged states, and of those with a shallow or localised carrier.", "The remaining notes are on the crystal's structure and ground state.", "Learned potentials relaxed some other structures of this formula and put them higher, and DFT didn't calculate them, so one may still be lower."]}, "run_times": {"this_property": ["Our DFT code, r²SCAN single point (28 atoms, 24 k-points): 40 s on 4 vCPUs (Intel Xeon Platinum 8259CL).", "Our DFT code, HSE06 single point with band energies (28 atoms, 12 k-points, bands at 3 k-points): 2.3 min on 16 vCPUs (AMD EPYC).", "Our DFT code, r²SCAN single point with band energies (28 atoms, 48 k-points, bands at 4 k-points): 24 s on 4 vCPUs (AMD EPYC 9R45).", "Our DFT code, r²SCAN DFPT Γ-point phonons, permittivity and Born charges with their ground state (28 atoms, 24 k-points, further k-points of its own for the field's response): 7 s on one H100 GPU.", "pydefect, finite-size charge corrections, 25 runs: 2 to 6 s each on 4 vCPUs, summing to 58 s.", "Its runs, timed or not, include those on the perfect crystal, and any on an element, but not those behind its hull of competing phases."]}}